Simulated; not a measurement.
{"formula": "Tl3VF6", "space_group": "R-3m", "property": "refractive index and optical absorption", "method": {"name": "r²SCAN+U by independent particles, moved to HSE06's gap, without excitons, local fields, phonons or spin–orbit coupling", "program": "dft", "known_error": "We have no test on magnets, and in our tests on 54 other crystals with direct gaps over 1.2 eV, it missed the refractive index measured below the gap by 3% on average."}, "notes": ["In a magnet one shift for all transitions is crude, and those within an ion's own shell, which colour many such crystals, are missing. If p, d or f levels of Tl form a band edge, spin–orbit coupling mixes them, which can brighten a weak or forbidden transition, though not one that parity forbids, and can shrink the spread between polarisations.", "The onsets share the error of HSE06's gap. In our tests on 44 magnetic insulators of 3d metals, HSE06 missed the measured gap, mostly an edge of absorption, by 0.7 eV on average, and was usually too wide.", "Coordinates of k are in the reciprocal axes of the conventional cell.", "The remaining notes are on the crystal's structure and ground state.", "In our tests on five chlorides and bromides, the gap in r²SCAN with a U was up to 1.5 eV too narrow. We have tested no fluoride, whose gap may be several eV too narrow.", "r²SCAN+U can choose the wrong magnetic order, or give one to a crystal that really has none.", "With a U, an order of the d orbitals can distort a crystal far more than it really does."], "caution": "The crystal's structure or ground state is in some doubt; see the notes after the results.", "structure": {"cell": {"a": 6.021, "c": 18.476}, "sites": [["Tl", "3a", 0, 0, 0], ["Tl", "6c", 0, 0, 0.2198], ["V", "3b", 0, 0, 0.5], ["F", "18h", 0.1562, 0.8438, 0.5578]], "relaxed_in": "r²SCAN+U (U = 1 eV on V)", "starting_structure": "a calculated one from the Materials Cloud three-dimensional crystals database, as copied in the data set Massive Atomic Diversity"}, "values": {"refractive_index_at_long_wavelengths": 1.73, "electronic_permittivity": 2.98, "refractive_index_at_589_nm": 1.75, "refractive_index_at_589_nm_by_polarisation": {"across c": 1.76, "along c": 1.74}, "birefringence_at_long_wavelengths": 0.016, "birefringence_at_589_nm": 0.018, "abbe_number": 39, "onset_of_direct_absorption_at_1_per_μm_eV": 5.42, "onset_above_band_gap_eV": 1.84, "onset_of_direct_absorption_at_10_per_μm_eV": 6.68, "direct_absorption_at_589_nm_per_μm": 0, "efficiency_of_an_ideal_solar_cell_0.5_μm_thick_by_direct_absorption_percent": 0.1}, "ground_state": {"method": "r²SCAN+U", "program": "dft", "energy_above_hull_meV_per_atom": 3, "magnetic_order": "ferromagnetic", "kind_of_order_is_decided_in_this_method": false}, "notes_on_the_results": {"notes": ["Every transition is moved up by 1.70 eV, which makes the least direct gap 3.61 eV, as in HSE06. The band gap in HSE06 is 3.58 eV, and without phonons nothing is absorbed between the two.", "The transition across r²SCAN+U's least direct gap, at the zone-boundary point k = (0.5, 0, 0.5), is forbidden or nearly so: its Kane energy 2|p|²/m is under 0.01 eV. No transition at that point up to 3.0 eV higher has a mean Kane energy of 1 eV.", "Direct absorption that is under 1 per μm, but can still matter in a thick piece, begins at the least direct gap of 3.61 eV.", "Some polarisation reaches 1 per μm at 5.27 eV, and at 5.62 eV all of them do, a spread of 0.35 eV. By axis, it is first reached at 5.27 eV across c and 5.62 eV along c. In between, the strongest absorption falls back to 1.2 per μm, at 5.62 eV.", "Up to 11 eV, the mean ε₂, smoothed, has peaks of 0.28 at 5.8 eV, 5.0 at 7.4 eV and 4.1 at 8.8 eV.", "The remaining notes are on the crystal's structure and ground state.", "The crystal's relaxation moved far from the starting structure.", "The crystal's relaxation began in space group Fm-3m with 10 atoms in the primitive cell, and didn't keep that symmetry.", "The magnetic order is undecided, since the lowest states are too close to rank with confidence."]}, "run_times": {"this_property": ["HSE06 single point with band energies (10 atoms, 50 k-points, bands at 5 k-points, spin-polarised): 34 s on 16 vCPUs (AMD EPYC).", "r²SCAN+U single point with independent-particle optics, 2 runs (10 atoms, 200 k-points, spin-polarised): 37 s (1 k-point for the optics, 22 empty bands) and 4.7 min (44 empty bands) on 4 vCPUs (AMD EPYC).", "Together these used 30 vCPU-minutes."]}}